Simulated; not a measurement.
{"formula": "Fe2(HPO3)F2", "space_group": "Pnma", "property": "a calculation that gave no result", "of": {"calculation": "magnetocrystalline anisotropy", "settings": {"functional": "r2SCAN", "self-consistent": false}}, "method": {"name": "magnetocrystalline anisotropy, for the crystal as relaxed in r²SCAN+U (U = 2.5 eV on Fe)", "program": "dft"}, "notes": ["The remaining notes are on the crystal's structure and ground state.", "In our tests on oxides, the gap in r²SCAN with a U missed measured ones by 0.5 eV on average, and was about as often too wide as too narrow.", "r²SCAN+U can choose the wrong magnetic order, or give one to a crystal that really has none."], "structure": {"cell": {"a": 7.347, "b": 10.058, "c": 5.496}, "sites": [["Fe", "8d", 0.0979, 0.0617, 0.2476], ["H", "4c", 0.2579, 0.25, 0.8149], ["P", "4c", 0.3366, 0.25, 0.5847], ["O", "4c", 0.1821, 0.25, 0.3935], ["O", "8d", 0.0469, 0.6243, 0.0641], ["F", "8d", 0.1524, 0.5465, 0.5817]], "relaxed_in": "r²SCAN+U (U = 2.5 eV on Fe)", "starting_structure": "a calculated one from the Materials Project"}, "ground_state": {"method": "r²SCAN+U", "program": "dft", "energy_above_hull_meV_per_atom": 0, "magnetic_order": "antiferromagnetic"}, "notes_on_the_results": {"notes": ["The anisotropy is not settled, since the spins' response to spin–orbit coupling comes out unstable. An unstable response may be the method's fault, or the calculated collinear order may be no minimum."]}, "run_times": {"this_calculation": ["r²SCAN single point with force-theorem magnetic anisotropy, stopped by an error, 3 runs (36 atoms, 45 k-points, spin-polarised): 1.7 to 3.3 min each on 16 vCPUs (AMD EPYC), summing to 6.9 min."]}}